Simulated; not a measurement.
{"formula": "Mo4Co2C", "space_group": "Fd-3m", "property": "relaxed structure and formation energy", "method": {"name": "r²SCAN", "program": "dft", "known_error": "On magnetic metals in our tests, it missed measured formation enthalpies by 0.08 eV per atom and volumes by 2% on average. Its competing phases and elements may have used one too. Put on one zero, their energies agreed within 0.13 meV per atom in nine of ten, but about one magnetic run in fifty ended in another state."}, "notes": ["A learned potential took the relaxation's first steps, and DFT finished it. No distortion of lower symmetry was looked for, except any that an order of spins or orbitals brings, so the crystal may be unstable against one.", "The hull is built from a list of measured and predicted phases of these elements, in the same method. Most of those were relaxed by a learned potential and then loosely by DFT, which in a few left the potential's cell as it was.", "In our tests the cohesive energies of 22 transition metals missed by 0.4 eV per atom on average, and a compound carries its elements' errors in proportion.", "The states at the Fermi level are averaged over about 0.1 eV.", "A label such as Mo1 counts that element's sites, in the structure's order.", "Our list of phases has no other structure of this formula, so none was compared.", "r²SCAN puts the magnetic metals Cr, Fe and Co too low in energy beside many of their compounds, so one that has been made can seem unstable, most of all where that element is among its competing phases. In our tests, the formation energies of CoSb, Co₂P, Zr₂Co, HfCo₂, FeGe, FeSi and Cr₃Si lay about 0.1 to 0.2 eV per atom above measured ones, but those of Pt's alloys with Cr or Fe (CrPt₃, FePt, FePt₃ and Fe₃Pt) lay about as far below.", "r²SCAN can give a metal moments that are too large, or that the real one lacks, and can choose the wrong order."], "values": {"formation_energy_eV_per_atom": -0.01, "energy_above_hull_meV_per_atom": 47, "cohesive_energy_eV_per_atom": 5.67, "band_gap_eV": 0.0, "states_at_fermi_level_per_eV_per_atom": 0.52, "unenhanced_sommerfeld_coefficient_mJ_per_K2_per_mol_of_atoms": 1.22, "density_g_per_cm3": 9.6, "volume_Å3_per_atom": 12.69, "magnetic_order": "ferromagnetic", "kind_of_order_is_decided_in_this_method": true, "net_moment_μB_per_formula_unit": 1.86, "dimensions_of_bonding": 3, "is_polar": false, "nearest_neighbours_Å": {"Mo–C": 2.12, "Mo–Co": 2.42}, "neighbours": {"Mo1": "6 Co at 2.42 Å and 6 Mo at 2.88 Å [icosahedron]", "Mo2": "2 C at 2.12 Å (140° apart), 4 Co (2 at 2.70 and 2 at 2.88 Å) and 10 Mo (2 at 2.88, 4 at 2.97 and 4 at 3.02 Å)", "Co": "9 Mo (3 at 2.42, 3 at 2.70 and 3 at 2.88 Å) and 3 Co at 2.57 Å [icosahedron]", "C": "6 Mo at 2.12 Å [CMo₆ octahedron]"}, "lowest_mixture_of_other_formulas": [{"formula": "Mo2C", "space_group": "Pbcn", "share_of_atoms": 0.429, "formation_energy_eV_per_atom": -0.132, "structure_is_from": "the Materials Project"}, {"formula": "Co", "share_of_atoms": 0.286}, {"formula": "Mo", "share_of_atoms": 0.286}], "energy_above_that_mixture_meV_per_atom": 47}, "structure": {"origin_choice": 2, "cell": {"a": 11.242}, "sites": [["Mo", "16c", 0, 0, 0], ["Mo", "48f", 0.4353, 0.125, 0.125], ["Co", "32e", 0.2059, 0.2059, 0.2059], ["C", "16d", 0.5, 0.5, 0.5]], "relaxed_in": "r²SCAN", "before_relaxation": {"source": "a calculated one from the Materials Project", "space_group": "Fd-3m", "origin_choice": 2, "cell": {"a": 11.299}, "sites": [["Mo", "16c", 0, 0, 0], ["Mo", "48f", 0.4372, 0.125, 0.125], ["Co", "32e", 0.2062, 0.2062, 0.2062], ["C", "16d", 0.5, 0.5, 0.5]]}}, "notes_on_the_results": {"notes": ["The formation energy is relative to bcc Mo, ferromagnetic fcc Co (lower in r²SCAN than its usual form) and graphite.", "The relaxed crystal is itself among the listed phases, one from the Materials Project, and the Materials Project or the COD lists a sample in its space group."]}, "run_times": {"relaxation_and_ground_state": ["The learned potential PET-OMat, first guess at the structure, which DFT may not use (28 atoms): 15 s on 4 vCPUs (AMD EPYC).", "r²SCAN single point, 15 runs: from 17 s (28 atoms, 5×5×5 k-mesh, light settings) to 6.1 min (56 atoms, 64 k-points, spin-polarised, light settings) on 4 vCPUs, summing to 31 min.", "r²SCAN single point (56 atoms, 256 k-points, spin-polarised): 4.2 min on 16 vCPUs (Intel Xeon).", "r²SCAN relaxation (28 atoms, 5×5×5 k-mesh, spin-polarised, 6 steps): 73 s on 4 vCPUs (Intel Xeon 6975P-C).", "r²SCAN relaxation (56 atoms, 64 k-points, spin-polarised, 5 steps): 69 s on 16 vCPUs (AMD EPYC).", "r²SCAN single point (112 atoms, 32 k-points, spin-polarised, light settings): 6.4 min on 16 vCPUs (AMD EPYC).", "r²SCAN single point with band energies (28 atoms, 8×8×8 k-mesh, bands at 47 k-points, spin-polarised): 94 s on 4 vCPUs (AMD EPYC).", "Together these used 5.4 vCPU-hours."]}}